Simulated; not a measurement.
{"formula": "Li2Nb2SeS3", "space_group": "P3m1", "property": "orbital make-up of the electronic states", "method": {"name": "r²SCAN, with Löwdin's projections of the states", "program": "our DFT code", "known_error": "In our tests on 61 crystals, our DFT code and VASP agreed within 0.05 eV on a centre and 1 point on a share nine times in ten, but another choice of orbitals often changes a share by 10 to 60% of itself, and typically moves a centre by 0.1 eV, or by 0.3 for an early metal's d and 0.7 for a metal's p."}, "notes": ["Our DFT code projects the states on free atoms' orbitals, made orthogonal by Löwdin's method, and our own script averages over energy, so counts and shares are approximate.", "A shell's centre is the mean energy of the middle 80% of its filled states, over all its element's atoms, and its marks are the means around their 10% and 90% points. Its count includes its share of the bonds, so a formally empty shell has one too.", "Energies are from the valence-band top, and states are counted down to −17 eV. A shell may have gaps between its marks, so its centre is a mean and needn't be a level. Weight in a distant band can pull a mark far out, and the centre too.", "The shares of the highest filled and the lowest empty state are means over any states that are degenerate with them. Those within 0.3 eV can differ, since a flatter band nearby can outweigh that state.", "The rest of the states lies in shells that aren't named, such as most elements' outer s, or in no orbital, as between the atoms. Most metals' empty p shells aren't projected on, so their neighbours' counts and shares take in part of that weight.", "These states are calculated without spin–orbit coupling, which would split Se 4p."], "values": {"filled_shells": {"Nb 4d": {"electrons_per_atom": 4.2, "centre_eV": -3.47, "lower_mark_eV": null, "upper_mark_eV": -0.9}, "Se 4p": {"electrons_per_atom": 4.6, "centre_eV": -4.22, "lower_mark_eV": -6.3, "upper_mark_eV": -2.5}, "S 3p": {"electrons_per_atom": 4.7, "centre_eV": -4.64, "lower_mark_eV": -6.4, "upper_mark_eV": -2.9}}, "shares_within_0.3_eV_of_the_valence_band_top_percent": {"Nb 4d": 70, "S 3p": 21, "Se 4p": 4, "the rest": 5}, "shares_within_0.3_eV_of_the_conduction_band_bottom_percent": {"Nb 4d": 63, "S 3p": 14, "Se 4p": 5, "the rest": 19}, "shares_of_the_highest_filled_state_percent": {"Nb 4d": 69, "S 3p": 21, "Se 4p": 4, "the rest": 5}, "shares_of_the_lowest_empty_state_percent": {"Nb 4d": 60, "S 3p": 13, "Se 4p": 5, "the rest": 22}}, "structure": {"cell": {"a": 3.406, "c": 13.083}, "sites": [["Li", "1a", 0, 0, 0], ["Li", "1a", 0, 0, 0.4902], ["Nb", "1a", 0, 0, 0.2431], ["Nb", "1a", 0, 0, 0.7324], ["Se", "1b", "1/3", "2/3", 0.8625], ["S", "1b", "1/3", "2/3", 0.6137], ["S", "1c", "2/3", "1/3", 0.1235], ["S", "1c", "2/3", "1/3", 0.3623]], "relaxed_in": "r²SCAN", "starting_structure": "a calculated one from the Open Quantum Materials Database"}, "ground_state": {"method": "r²SCAN", "program": "our DFT code", "energy_above_hull_meV_per_atom": 7, "magnetic_order": "none"}, "notes_on_the_results": {"notes": ["Part of Nb 4d lies far down, among the s bands, which pull its lower mark down to −9.2 eV, so that isn't given as a value.", "The remaining notes are on the crystal's structure and ground state.", "At its size, the gap in r²SCAN is typically 20 to 40% too narrow, by our tests, and can be under half the real one."]}, "run_times": {"this_property": ["Our DFT code, r²SCAN single point with density of states (8 atoms, 300 k-points, 1,805-point k-mesh for the density of states): 7 s on 16 vCPUs (AMD EPYC)."]}}